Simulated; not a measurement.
{"formula": "GaAlO3", "space_group": "C2/m", "property": "point defect", "of": {"defect": "interstitial H"}, "method": {"name": "r²SCAN supercell at one k-point, searched from several starting structures in PBEsol, corrected for its size, and set against HSE06's band edges, with the energies of the states that are stable or nearly so from a larger supercell of 190 atoms", "program": "VASP 6.6.1, with our DFT code for the band edges and the permittivity, and pydefect 0.10.1 for the correction", "known_error": "Hydrogen's levels were 0.07 eV from measured ones on average in eight semiconductors, though in wide gaps it came out deep where a shallow state is also seen; formation energies were 0.5 eV off for Schottky and Frenkel pairs, nearly all in halides, and a like calculation of neutral oxygen vacancies was 0.8 eV off; those tests had no larger supercell."}, "notes": ["Charges from +1 to −1 were calculated, in a supercell of 100 atoms whose images lie 10.3 Å apart. There, at one mean-value k-point, away from Γ, VASP relaxed 24 defect structures with PBEsol, and then, with r²SCAN, the best at each charge that the defect held. A relaxation stops, often at its first step in the second functional, once it is predicted to gain under 4 meV more in the first or 8 meV in the second, and that gain is counted. One that runs out of steps may have up to 50 meV left. The size correction (after Kumagai and Oba) uses a static permittivity of 8.4 to 11.1 by axis.", "Only its likeliest places were calculated, so a lower one may have been missed. Only the nearest neighbours are listed, so longer bonds may be left out. HSE06 often makes so wide a gap too narrow, by a few tenths of an eV or, in the widest, by over 2 eV, so levels may lie further from one edge or both than is given, and one just inside the true gap may be missed. The edges' error also passes into the formation energies of charged states, and of those with a shallow or localised carrier.", "The remaining notes are on the crystal's structure and ground state.", "The gap in r²SCAN is typically 20 to 30% too narrow, by our tests."], "caution": "Some of these results are doubtful; see the notes after them.", "values": {"host_band_gap_eV": 5.14, "stable_charges": [1, -1], "further_charges_may_be_stable": true, "transition_levels": [{"charges": "+1/-1", "above_valence_band_eV": 4.22, "below_conduction_band_eV": 0.91}], "formation_energy_with_fermi_level_at_valence_band_top_eV": {"+1": -1.93, "-1": 6.52}, "formation_energy_with_fermi_level_in_mid_gap_eV": 0.64, "growth_for_these_energies": {"favours_the_defect": "most", "chemical_potentials_from_elements_at_0_K_eV": {"H": -0.71}, "in_equilibrium_with": ["H₂ gas at 1000 K and 1 bar"]}}, "structure": {"cell": {"a": 12.003, "b": 2.954, "c": 5.724, "beta": 104.26}, "sites": [["Ga", "4i", 0.0915, 0, 0.2969], ["Al", "4i", 0.3399, 0, 0.1816], ["O", "4i", 0.1651, 0, 0.6174], ["O", "4i", 0.1751, 0, 0.0611], ["O", "4i", 0.4988, 0, 0.2409]], "relaxed_in": "r²SCAN", "starting_structure": "an ordered model of a disordered alloy, made by putting other elements into a structure from the Materials Project or the Crystallography Open Database and relaxing it with the learned potential PET-OMat"}, "ground_state": {"method": "r²SCAN", "program": "our DFT code", "energy_above_hull_meV_per_atom": 2, "magnetic_order": "none"}, "notes_on_the_results": {"notes": ["Aligned by the mean electrostatic potential, HSE06's valence-band top lies 0.88 eV below r²SCAN's, and its conduction-band bottom 0.28 eV above r²SCAN's, whose gap is 3.97 eV with the supercell's settings. Unless it is said below, a deep level stays put while those edges move, so its depth changes by that edge's shift.", "With r²SCAN, VASP also relaxed the states that are stable or nearly so in a larger supercell, of 190 atoms whose images lie 13.1 Å apart, and corrected them likewise. That changed their energies by −0.02 eV at +1 and +0.01 eV at −1. The results include those changes, while the structures and any other state's energy are the first cell's. Counting from the valence-band top, the first cell alone gave (+1/−1) unsettled at 4.21 eV.", "The level (+1/−1) is where those two charges cross, but the charge 0 may be stable between them, since the search for a trapped electron found only one that has at most a quarter of its orbital on any one atom, and whose depth this method can't give. Such a carrier can still be a small polaron that one atom shares with its neighbours. By r²SCAN or r²SCAN+rVV10, with the self-interaction taken out, most that we examined had over two thirds of their orbital on seven atoms. The charge of −1 may not be stable at all, since the state at a charge of 0 may lie lower.", "At a charge of +1, it has 2 O at 1.11 to 1.32 Å. At a charge of −1, it has 2 Ga at 1.62 Å.", "These further numbers aren't settled. At a charge of 0 the search for a trapped electron found one that is bound by 0.39 eV, but only 22% of it lies on its leading atom. The distortion that traps the electron costs 2.06 eV, so that its light would peak at 2.69 eV.", "H₂ is taken as no richer than at 1000 K and 1 bar, and all else is at 0 K. Steam and hydrogen's other gaseous compounds are counted only as solids at 0 K, so in a crystal that hydrogen reduces easily the true formation energy is higher. With the Fermi level less than 1.93 eV above the valence-band top its energy is below zero, so it would form until it had pushed the Fermi level back."]}, "run_times": {"this_property": ["Our DFT code, r²SCAN single point (10 atoms, 96 k-points): 6 s on 4 vCPUs (AMD EPYC).", "Our DFT code, HSE06 single point with band energies (10 atoms, 80 k-points, bands at 3 k-points): 32 s on 16 vCPUs (AMD EPYC).", "Our DFT code, r²SCAN single point with band energies (10 atoms, 200 k-points, bands at 4 k-points): 9 s on 4 vCPUs (AMD EPYC).", "Our DFT code, r²SCAN DFPT Γ-point phonons, permittivity and Born charges with their ground state (10 atoms, 96 k-points, further k-points of its own for the field's response): 14 s on 16 vCPUs (AMD EPYC).", "pydefect, finite-size charge corrections, 28 runs: 1 to 5 s each on 4 vCPUs, summing to 75 s.", "Its runs, timed or not, include those on the perfect crystal, and any on an element, but not those behind its hull of competing phases."]}}